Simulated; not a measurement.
{"formula": "YInTeSe", "space_group": "R3m", "property": "electronic permittivity and Born charges", "method": {"name": "HSE06 perturbation theory, with the ions held, on the structure from r²SCAN+rVV10", "program": "dft", "known_error": "In our tests of HSE06 on 19 crystals without moments, the electronic permittivity was typically 2% from the measured one, and at worst 35% too low."}, "notes": ["The indices and the reflectance, at normal incidence, hold well below the gap and above the vibrations, and the polarisability is by Clausius and Mossotti's relation. A single permittivity is a mean over directions, and the single index and the reflectance follow from the mean electronic permittivity. The principal indices are listed lowest first, and the birefringence is their spread.", "Tensors have x along a and y in the plane of a and b, and a Born tensor is that of the atom at its site's listed position, with a row for each direction of the field.", "The structure's stability wasn't tested in HSE06.", "The values leave out spin–orbit coupling.", "The remaining notes are on the crystal's structure and ground state.", "Without spin–orbit coupling, a narrow gap in r²SCAN+rVV10 of a compound of Sb, Te, Hg or Tl can be too wide as well as too narrow."], "caution": "Some of these results are doubtful; see the notes after them.", "structure": {"cell": {"a": 4.239, "c": 23.971}, "sites": [["Y", "3a", 0, 0, 0], ["In", "3a", 0, 0, 0.1639], ["Te", "3a", 0, 0, 0.5862], ["Se", "3a", 0, 0, 0.3932]], "relaxed_in": "r²SCAN+rVV10", "starting_structure": "a calculated one from the Alexandria database"}, "values": {"electronic_permittivity": 9.25, "refractive_index": 3.04, "principal_refractive_indices": [2.951, 2.951, 3.217], "birefringence": 0.266, "reflectance_below_the_gap": 0.255, "electronic_polarisability_Å3_per_formula_unit": 21.8, "electronic_permittivity_tensor": [[8.71, 0, 0], [0, 8.71, 0], [0, 0, 10.3]], "born_charges_e": [{"site": "Y", "mean": 4.03, "tensor": [[4.17, 0, 0], [0, 4.17, 0], [0, 0, 3.75]]}, {"site": "In", "mean": 2.28, "tensor": [[1.87, 0, 0], [0, 1.87, 0], [0, 0, 3.1]]}, {"site": "Te", "mean": -3.06, "tensor": [[-2.97, 0, 0], [0, -2.97, 0], [0, 0, -3.24]]}, {"site": "Se", "mean": -3.25, "tensor": [[-3.07, 0, 0], [0, -3.07, 0], [0, 0, -3.61]]}]}, "ground_state": {"method": "r²SCAN+rVV10", "program": "dft", "energy_above_hull_meV_per_atom": 79, "magnetic_order": "none"}, "notes_on_the_results": {"notes": ["Those differ slightly, which adds to the error of any difference between the runs, and can by itself fail a check.", "The field's first k-mesh was too coarse, so HSE06's response is from a finer one.", "Where the gap without exact exchange is narrow or closed, as it is here, HSE06's electronic permittivity can be far off."]}, "run_times": {"this_property": ["HSE06 single point (4 atoms, 49 k-points): 12 s on 16 vCPUs (Intel Xeon).", "HSE06 DFPT permittivity and Born charges with their ground state (4 atoms, 49 k-points): 4.6 min on 16 vCPUs (Intel Xeon).", "r²SCAN DFPT permittivity and Born charges with their ground state (4 atoms, 49 k-points): 72 s on 4 vCPUs (Intel Xeon).", "r²SCAN DFPT permittivity and Born charges with their ground state (4 atoms, 196 k-points, further k-points of its own for the field's response): 51 s on 4 vCPUs (AMD EPYC).", "HSE06 DFPT permittivity and Born charges with their ground state (4 atoms, 196 k-points, further k-points of its own for the field's response): 69 s on 32 vCPUs (Intel Xeon).", "Together these used 2.0 vCPU-hours."]}}